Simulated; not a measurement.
{"material": "amorphous Sb₂₇Ge₅Te₅₆S₁₂", "family": "infrared chalcogenide glasses", "design": {"base": "Te", "second": "S", "second_percent": 12, "third": "Ge", "third_percent": 5, "fourth": "Sb", "fourth_percent": 27}, "nominal_atomic_percent": {"Ge": 5.0, "S": 12.0, "Sb": 27.0, "Te": 56.0}, "method": "A learned potential (a NEP) cooled 6 melts of about 100 atoms (starting temperature 1200 K) at 0.7 K/ps, under 0.3 GPa, and another, PET-MAD, annealed them. r²SCAN+rVV10 then relaxed each glass's atoms and volume at 0 K. The melts were cooled under a load, which was chosen to bring six trial glasses near their measured densities. So fast a quench leaves more disorder than a real glass has, and the composition may really crystallise or unmix. The cells were relaxed in r²SCAN+rVV10 at one k-point, without spin, first by VASP and then more tightly by our DFT code, which moved a cell's atoms by up to 0.82 Å. The density, the neighbours, the spectrum and HSE06's levels are our DFT code's, of the cells as it left them. The moduli, the formation energy and any dielectric constant are VASP's, of the cells as VASP had left them. A cell counts as relaxed if no force is over 0.15 eV/Å. A learned potential proposes how the ions follow a strain or a field, and directions in which it slides are pinned. That can leave one cell's modulus a fifth too high. The moduli are Voigt's averages, an upper bound. Neighbours are counted within 0.4 Å of the sum of their covalent radii but not across four-membered rings, and their means are over the atoms. The mean bond length averages each kind of bond's median. The formation energy is from the elements' crystals and molecules, whose runs had their own cutoff and k-meshes, with no correction. The electrons' responses are plain r²SCAN's. The spectrum is our DFT code's, of independent electrons on a 2×2×2 mesh, with the empty bands raised by HSE06's shift. Tauc's line is fitted where α is 100,000 to 400,000 per cm. The index is at 1550 nm, from that spectrum alone. The index leaves out the defects' absorption, below the Tauc gap or under 0.25 eV in r²SCAN. From that cut up to the foot of the range of Tauc's fit, or to 0.2 eV above the cut if that is higher, ε₂ is capped by a curve of Tauc's form, (1 − cut/E)², which is scaled to meet the spectrum there, so that ε₂ falls to zero with no step. That shape is a choice. The index's standard error holds the cut and the cap still. A nearly gapless cell's index can be a fifth from the others'. The gap between a cell's HSE06 levels is left out where its gap at Γ in r²SCAN+rVV10 is under 0.25 eV, as such a cell may have a lower state with spin. In plain r²SCAN the mean gap of the cells whose HSE06 gaps are given is 0.47 eV at Γ, but 0.33 eV on the spectrum's mesh, so a gap at Γ can overstate a cell's band gap.", "check_against_measurements": {"summary": "Against measurements on chalcogenide films and glasses, this method's mean error, and its root-mean-square error in a change, were: density 3% low and 4% (32 cases, and 1 with no value); Young's modulus 14% low and 20% (32 cases); index 7% high and 11% (18 cases); dielectric constant κ 4% high and 24% (8 cases, and 2 with no value); Tauc gap 22% low and 29% (27 cases). Over amorphous materials of all sorts, they were 1% high and 2% for 50 bond lengths, and 1% high and 13% for 53 coordination numbers. Between like materials the Tauc gap did no better than predicting no change. There were too few cases to judge dielectric constant κ. No formation energy or thermal conductivity was compared. The check didn't have the cap on the spectrum, or our DFT code's relaxation, spectra and levels, so the errors with those are untested.", "properties": {"density": {"bar": "met", "least_change_taken_as_resolved": "10%"}, "Young's modulus": {"bar": "missed, with an error in a change of 20%, against a bar of 13% and 44% for predicting no change", "least_change_taken_as_resolved": "22%"}, "refractive index": {"bar": "missed, with an error in a change of 11%, against a bar of 3.5% and 22% for predicting no change", "least_change_taken_as_resolved": "13%"}, "mean bond length": {"bar": "missed, with an error in a change of 2.7% among films, against a bar of 2% and 22% for predicting no change", "least_change_taken_as_resolved": "4%"}, "mean coordination number": {"bar": "missed, with an error in a change of 13% (15% among films), against a bar of 10% and 69% for predicting no change", "least_change_taken_as_resolved": "17%"}}, "failed": {"Tauc gap, between like materials": "an error in a change of 29%, against a bar of 9% and 24% for predicting no change"}}, "density_g_per_cm3": {"mean": 5.479, "standard_error": 0.024, "cells": 6}, "youngs_modulus_gpa": null, "refractive_index": {"mean": 4.29, "standard_error": 0.052, "cells": 6}, "tauc_gap_ev": {"mean": 0.786, "standard_error": 0.028, "cells": 6}, "mean_coordination": {"mean": 2.51, "standard_error": 0.017, "cells": 6}, "mean_bond_length_angstrom": {"mean": 2.762, "standard_error": 0.003, "cells": 6}, "formation_energy_ev_per_atom": {"mean": -0.017, "standard_error": 0.002, "cells": 6}, "reuss_lower_bound_on_youngs_modulus_gpa": null, "neighbours": {"Ge": {"Ge": {"number": 0.133, "median_distance_angstrom": 2.501}, "S": {"number": 1.1, "median_distance_angstrom": 2.233}, "Sb": {"number": 0.067, "median_distance_angstrom": 2.79}, "Te": {"number": 2.567, "median_distance_angstrom": 2.618}}, "S": {"Ge": {"number": 0.458, "median_distance_angstrom": 2.233}, "Sb": {"number": 1.556, "median_distance_angstrom": 2.487}}, "Sb": {"S": {"number": 0.691, "median_distance_angstrom": 2.487}, "Te": {"number": 2.525, "median_distance_angstrom": 2.894}}, "Te": {"Ge": {"number": 0.229, "median_distance_angstrom": 2.618}, "Sb": {"number": 1.217, "median_distance_angstrom": 2.894}, "Te": {"number": 0.702, "median_distance_angstrom": 2.811}}}, "spectrum": {"note": "Near and below the gap it includes the defect states that so fast a quench leaves. There one cell's transition can dominate, and so coarse a mesh can exaggerate it. Points that those lowest transitions dominate are left out.", "photon_energy_ev": [0.8, 1.3, 1.8, 2.3, 2.8, 3.3, 3.8], "epsilon_2": [2.519, 7.411, 14.482, 18.509, 18.752, 16.012, 13.212]}, "each_cells_hse06_gap_between_levels_at_gamma_ev": [0.916, 0.629, 0.527, 0.435, 0.998, null], "hse06_shift_of_the_spectrum_ev": 0.29, "each_cells_refractive_index": [4.407, 4.178, 4.297, 4.4, 4.089, 4.358], "notes_on_the_results": {"why_null": "Values of youngs_modulus_gpa and reuss_lower_bound_on_youngs_modulus_gpa that aren't known to be sound are left out.", "remarks": ["Cell 1 gave no response to a field. As VASP had left it, its electrons didn't converge along every axis, and its response is left out.", "Cell 3 gave no response to a field. The electrons didn't reach self-consistency.", "Cell 4 gave no response to a field. As VASP had left it, its gap in r²SCAN is under 0.25 eV, which is too narrow for a finite field.", "HSE06's highest filled and lowest empty levels at Γ may be a defect's.", "HSE06's shift is how much further apart it puts the six levels on each side of the gap, on average, than r²SCAN does.", "Tauc's line is fitted to the cells' mean r²SCAN spectrum of independent electrons, raised by HSE06's shift, where α is 100,000 to 400,000 cm⁻¹.", "The cells that have a spectrum have a mean density of 5.479 g/cm³.", "These cells' mean spectrum absorbs at the index's wavelength (α is about 20,000 cm⁻¹, before any cap), so that figure is the real part.", "The index depends on the place and the shape of its cut. With a linear ramp from 0.2 eV below the cut to 0.2 eV above it, in place of the cap, it would be 4.346."]}, "run_times": ["melt and quench on a learned NEP in LAMMPS, and an anneal on PET-MAD-S 1.6, 6 runs (98 to 102 atoms): 839 to 1,278 s each on 4 vCPUs (AMD EPYC, Intel Xeon).", "r²SCAN+rVV10 relaxation in our DFT code, 6 runs (98 to 102 atoms): 69 to 288 s each on 8 vCPUs (AMD EPYC, Intel Xeon).", "r²SCAN optical spectrum and HSE06 levels in our DFT code, 6 runs (98 to 102 atoms): 106 to 455 s each on 16 vCPUs (AMD EPYC, Intel Xeon)."]}